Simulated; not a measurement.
{"formula": "Co2Si3", "space_group": "P-4c2", "property": "relaxed structure and formation energy", "method": {"name": "r²SCAN", "program": "dft", "known_error": "On magnetic metals in our tests, it missed measured formation enthalpies by 0.08 eV per atom and volumes by 2% on average."}, "notes": ["A learned potential took the relaxation's first steps, and DFT finished it. No distortion of lower symmetry was looked for, except any that an order of spins or orbitals brings, so the crystal may be unstable against one.", "The hull is built from a list of measured and predicted phases of these elements, in the same method. Most of those were relaxed by a learned potential and then loosely by DFT, which in a few left the potential's cell as it was.", "In our tests the cohesive energies of 22 transition metals missed by 0.4 eV per atom on average, and a compound carries its elements' errors in proportion.", "The states at the Fermi level are averaged over about 0.1 eV.", "A label such as Co1 counts that element's sites, in the structure's order.", "The formation energy is relative to ferromagnetic fcc Co (lower in r²SCAN than its usual form) and diamond Si.", "A real form can lie above another if it is made at high pressure or temperature. DFT can also misrank two forms, as r²SCAN puts rutile above anatase, and hcp Co above bcc.", "r²SCAN puts the magnetic metals Cr, Fe and Co too low in energy beside many of their compounds, so one that has been made can seem unstable, most of all where that element is among its competing phases. In our tests, the formation energies of CoSb, Co₂P, Zr₂Co, HfCo₂, FeGe, FeSi and Cr₃Si lay about 0.1 to 0.2 eV per atom above measured ones, but those of Pt's alloys with Cr or Fe (CrPt₃, FePt, FePt₃ and Fe₃Pt) lay about as far below."], "caution": "Some of these results are doubtful; see the notes after them.", "values": {"formation_energy_eV_per_atom": -0.168, "energy_above_hull_meV_per_atom": 264, "cohesive_energy_eV_per_atom": 4.86, "band_gap_eV": 0.0, "states_at_fermi_level_per_eV_per_atom": 0.5, "unenhanced_sommerfeld_coefficient_mJ_per_K2_per_mol_of_atoms": 1.18, "density_g_per_cm3": 5.63, "volume_Å3_per_atom": 11.93, "magnetic_order": "ferromagnetic", "kind_of_order_is_decided_in_this_method": true, "net_moment_μB_per_formula_unit": 0.98, "dimensions_of_bonding": 3, "is_polar": false, "nearest_neighbours_Å": {"Co–Si": 2.22}, "neighbours": {"Co1": "6 Si (4 at 2.22 and 2 at 2.48 Å)", "Co2": "8 Si (4 at 2.29 and 4 at 2.46 Å) [distorted triangular dodecahedron]", "Co3": "8 Si at 2.22 to 2.66 Å", "Si1": "5 Co (2 at 2.22, 2 at 2.46 and 1 at 2.48 Å) and 3 Si (2 at 2.55 and 1 at 2.61 Å)", "Si2": "5 Co at 2.22 to 2.66 Å and 1 Si at 2.55 Å"}, "shortest_distances_of_other_pairs_Å": {"Co–Co": 2.85}, "lowest_mixture_of_other_formulas": [{"formula": "CoSi2", "space_group": "Fm-3m", "share_of_atoms": 0.6, "formation_energy_eV_per_atom": -0.401, "structure_is_from": "the Materials Project"}, {"formula": "CoSi", "space_group": "P2_13", "share_of_atoms": 0.4, "formation_energy_eV_per_atom": -0.479, "structure_is_from": "the Materials Project"}], "energy_above_that_mixture_meV_per_atom": 264}, "structure": {"cell": {"a": 5.35, "c": 8.336}, "sites": [["Co", "2a", 0, 0, 0.25], ["Co", "2d", 0.5, 0.5, 0], ["Co", "4i", 0, 0.5, 0.1304], ["Si", "4e", 0.3276, 0.3276, 0.25], ["Si", "8j", 0.1519, 0.3007, 0.9057]], "relaxed_in": "r²SCAN", "before_relaxation": {"source": "a calculated one from the Materials Project", "space_group": "P-4c2", "cell": {"a": 5.391, "c": 8.432}, "sites": [["Co", "2a", 0, 0, 0.25], ["Co", "2d", 0.5, 0.5, 0], ["Co", "4i", 0, 0.5, 0.1303], ["Si", "4e", 0.3276, 0.3276, 0.25], ["Si", "8j", 0.154, 0.2951, 0.9088]]}}, "notes_on_the_results": {"notes": ["Another structure of this formula, one from OQMD in space group P-3m1, lies 204 meV per atom below the crystal. That structure has a formation energy of −0.372 eV per atom and 11.6 Å³ per atom, and is listed with 5 atoms in its primitive cell. On its own mesh of k-points, that structure's gap is zero in r²SCAN.", "The relaxed crystal is itself among the listed phases, one from the Materials Project, and the Materials Project or the COD lists a sample in its space group.", "DFT often gives a metal weak moments that the real one lacks, so this one's may not be real."]}, "run_times": {"relaxation_and_ground_state": ["r²SCAN single point, 2 runs (20 atoms): 41 s (192 k-points, light settings) and 1.9 min (36 k-points, spin-polarised) on 4 vCPUs (Intel Xeon).", "r²SCAN single point, 11 runs (20 atoms, spin-polarised): from 14 s to 6.3 min (both of those: 192 k-points, light settings) on 16 vCPUs, summing to 15 min.", "r²SCAN relaxation, 2 runs (20 atoms, 150 k-points, spin-polarised, 7 steps): 1.7 to 2.1 min each on 16 vCPUs (AMD EPYC).", "r²SCAN single point with band energies (20 atoms, 384 k-points, bands at 100 k-points, spin-polarised): 72 s on 16 vCPUs (AMD EPYC).", "Together these used 5.6 vCPU-hours."]}}